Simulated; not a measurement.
{"reaction": "Ta(NtBu)H(NMe2)2 → Ta(NtBu)(NMe2) + HNMe2", "what": "Reductive elimination of H–NMe2 from (tert-butylimido)bis(dimethylamido)hydridotantalum, in the gas", "ligands": {"NtBu": "tert-butylimido", "NMe2": "dimethylamido"}, "about": "Each species is calculated as one uncharged molecule in vacuum, in its lowest form found, whatever its form in a real solid, liquid or vapour. Molecules are chosen to fill series, and some have never been made.", "series": ["Reductive elimination of H–X from Ta(NtBu)HX2, in the gas"], "method": {"program": "The DFT code, in Gaussian basis sets, with all electrons and scalar relativity (X2C).", "structures": "Shapes, conformers and spins were searched with the learned potential OrbMol-v2. The lowest few of each spin were then relaxed in PBE0-D3(BJ), which also gave the harmonic vibrations. That used x2c-TZVPPall on C and H, and the energies' basis on other atoms.", "energies": "Single points on those structures, each with a search for lower electronic states, in x2c-TZVPPall (quadruple zeta from K on) with added diffuse functions, and with no counterpoise correction. Open shells are unrestricted, and so is a singlet where that lowers it. Each species has the spin that is lowest in ωB97M-V, which is the main method. ωB97M(2) is a double hybrid. Its second-order term can fail badly for a partly filled d shell, above all in the first row.", "CCSD(T)": "On restricted Hartree–Fock orbitals, in x2c-TZVPPall, plus MP2's change on going to x2c-QZVPPall with added diffuse functions. Hf to Hg instead have cc-pwCVTZ-PP and cc-pwCVQZ-PP, with core potentials. The valence is correlated, with any shells just under it, and the rest is frozen. It isn't extrapolated to a complete basis.", "thermal_terms": "An ideal gas at 1 bar, of rigid rotors with PBE0-D3(BJ)'s unscaled harmonic vibrations. The entropy of modes under about 100 cm⁻¹ is damped by Grimme's formula. Only one conformer counts, so entropies and free energies of floppy molecules are rough. All the methods share these terms, and the spin–orbit shift.", "charges_and_bond_orders": "Intrinsic charges and spin populations come from the DFT code's own form of intrinsic atomic orbitals, and bond orders are Wiberg–Mayer indices in similar orbitals.", "spin_orbit_coupling": "Its shift is that of self-consistent two-component PBE0, in a triple-zeta basis with spin–orbit core potentials on heavy atoms. A light degenerate radical has its first-order lowering instead, and a free F, Cl or Br atom has its hydride's shift plus that lowering (an atom's from the DFT code's built-in PBE atom)."}, "check_against_measurements": "This reaction counts as unchecked, as the check had too few cases like it. On 16 measured enthalpies of reductive elimination (of H2, CH4, SiH4 or a halogen, mostly from groups 13 and 14), ωB97M-V is off by a mean of 11 kJ/mol (3.7%), and passes the marks that were set beforehand.", "check_of_the_search": "Of 139 random reactions that were searched again, with 2.5 times the effort and other random starts, 0 of 263 species and 2 of 32 saddles came out over 4 kJ/mol lower. The largest fall in a barrier was 41 kJ/mol (13%). The reaction enthalpies moved by a mean of 0.1 kJ/mol (0.04%). That leaves out 1 whose repeat hadn't ended.", "products_less_reactants": {"enthalpy_at_298_K_kJ_per_mol": {"ωB97M-V": 336.2, "PBE0-D3(BJ)": 337.4, "r²SCAN-D4": 344.7, "ωB97M(2)": 338.7, "CCSD(T)": 321.1}, "agreement": "The 5 values agree on its sign. They span 24 kJ/mol, or 7% of ωB97M-V's.", "its_parts_kJ_per_mol": {"ωB97M-V electronic energy": 331.4, "spin–orbit shift": -4.8, "PBE0-D3(BJ) zero-point energy": 10.2, "heating to 298 K": -0.5}, "PBE0-D3(BJ)_entropy_at_298_K_J_per_mol_K": 169, "ωB97M-V_Gibbs_energy_at_1_bar_kJ_per_mol": {"298 K": 286, "500 K": 250, "700 K": 216}, "D3(BJ)_dispersion's_part_of_PBE0's_value_kJ_per_mol": 17.6}, "barrier": {"path": "One step, in the reactant's spin, in which a hydrogen moves from the centre to the ligand, which leaves. No other mechanism was searched, and one may be faster.", "search": "It's the lowest found in 40 tries with the learned potential OrbMol-v2, refined in PBE0-D3(BJ). Only the potential's own saddle, which lies close by, was followed downhill to both sides.", "check_against_measurements": "This reaction counts as unchecked, as the check had too few cases like it. A check on 9 measured activation energies (of β-hydride elimination from alkyls of B, Al and Ga, and of the decay of SiH4, Si2H6 and GeH4) missed its marks, as only 5 gave a saddle in PBE0. With ωB97M-V added for such saddles, 9 of the same cases give one, and ωB97M-V is off by a mean of 10 kJ/mol (6.3%), and most on Si2H6, whose saddle lies under its products. Its changes between like molecules are 83% off, and too few are clear for a verdict.", "notes": ["In enthalpy the saddle lies below the separate products, so parting those takes more than this barrier."], "from_the_separate_reactants_to_the_saddle_without_tunnelling": {"enthalpy_at_298_K_kJ_per_mol": {"ωB97M-V": 248.4, "PBE0-D3(BJ)": 239.7, "r²SCAN-D4": 238.7, "ωB97M(2)": 240.0, "CCSD(T)": 232.2}, "agreement": "The 5 values agree on its sign. They span 16 kJ/mol, or 7% of ωB97M-V's.", "its_parts_kJ_per_mol": {"ωB97M-V electronic energy": 249.0, "spin–orbit shift": 0.4, "PBE0-D3(BJ) zero-point energy": -0.1, "heating to 298 K": -0.9}, "PBE0-D3(BJ)_entropy_at_298_K_J_per_mol_K": -3, "ωB97M-V_Gibbs_energy_at_1_bar_kJ_per_mol": {"298 K": 249, "500 K": 251, "700 K": 253}, "D3(BJ)_dispersion's_part_of_PBE0's_value_kJ_per_mol": 1.4}, "saddle_in_PBE0-D3(BJ)": {"imaginary_wavenumber_cm⁻¹": 1017, "breaking": [{"bond": "Ta–H", "length_Å": 1.955, "order": 0.45}, {"bond": "Ta–N", "length_Å": 2.089, "order": 0.74}], "forming": [{"bond": "N–H", "length_Å": 1.253, "order": 0.47}], "moving_hydrogen's_intrinsic_charge_e": 0.1, "centre's_intrinsic_charge_e": 0.68, "atoms_Å": "Ta 0.000 0.000 0.000; C -0.423 -3.931 -0.158; C -0.459 -2.883 -1.270; C 0.621 -3.196 -2.306; C -1.831 -2.888 -1.944; N -0.216 -1.593 -0.706; H 0.548 -3.922 0.338; H -0.604 -4.931 -0.560; H -1.187 -3.712 0.590; H 0.454 -4.174 -2.763; H 1.606 -3.202 -1.835; H 0.615 -2.441 -3.094; H -1.871 -2.122 -2.720; H -2.040 -3.861 -2.396; H -2.611 -2.670 -1.214; H 0.763 1.088 -1.434; C 2.203 2.200 -0.303; N 1.762 0.871 -0.709; C 2.753 0.179 -1.530; H 1.387 2.734 0.189; H 2.523 2.788 -1.170; H 3.034 2.118 0.398; H 2.337 -0.761 -1.883; H 3.042 0.797 -2.387; H 3.641 -0.028 -0.932; C -2.739 -0.283 1.466; N -1.540 0.451 1.153; C -1.498 1.729 1.822; H -2.738 -1.242 0.952; H -2.821 -0.469 2.545; H -3.635 0.273 1.158; H -0.577 2.276 1.584; H -2.336 2.372 1.521; H -1.529 1.616 2.914"}}, "rates": {"method": "Transition-state theory for this one path, with no tunnelling or recrossing. It's capped where the step or its reverse would outrun the collisions of hard spheres 5 Å across. It's the forward rate alone, in the high-pressure limit, so a small molecule at a reactor's pressure can be far slower, and a surface far faster. The rates aren't checked against measurements, and an error of 10 kJ/mol changes one 8-fold at 300 °C. The methods share their entropies, whose error can be tenfold too, and isn't in the spread.", "200 °C": {"log10_of_the_rate_per_s": {"ωB97M-V": -18.3, "PBE0-D3(BJ)": -18.5, "r²SCAN-D4": -19.3, "ωB97M(2)": -18.6, "CCSD(T)": -16.7}, "spread_across_methods_in_powers_of_ten": 2.6, "in_ωB97M-V": {"set_by": "the products' parting", "ΔH_kJ_per_mol": 333, "log10_of_the_prefactor_of_exp(−ΔH/RT)_per_s": 18.4}}, "300 °C": {"log10_of_the_rate_per_s": {"ωB97M-V": -11.9, "PBE0-D3(BJ)": -12.0, "r²SCAN-D4": -12.7, "ωB97M(2)": -12.1, "CCSD(T)": -10.5}, "spread_across_methods_in_powers_of_ten": 2.2, "in_ωB97M-V": {"set_by": "the products' parting", "ΔH_kJ_per_mol": 331, "log10_of_the_prefactor_of_exp(−ΔH/RT)_per_s": 18.2}}, "400 °C": {"log10_of_the_rate_per_s": {"ωB97M-V": -7.4, "PBE0-D3(BJ)": -7.5, "r²SCAN-D4": -8.0, "ωB97M(2)": -7.6, "CCSD(T)": -6.2}, "spread_across_methods_in_powers_of_ten": 1.8, "in_ωB97M-V": {"set_by": "the products' parting", "ΔH_kJ_per_mol": 329, "log10_of_the_prefactor_of_exp(−ΔH/RT)_per_s": 18.1}}}, "species": [{"species": "Ta(NtBu)H(NMe2)2", "name": "(tert-butylimido)bis(dimethylamido)hydridotantalum", "formula": "C8H22N3Ta", "spin": "singlet", "starts_relaxed": {"by the learned potential": 32, "by DFT, until clearly higher": 2}, "in_PBE0-D3(BJ)": {"bonds_to_the_centre": [{"ligand": "NtBu", "count": 1, "distances_Å": {"Ta–N": 1.759}, "bond_order": 2.11, "relaxed_force_constant_N_per_m": 762, "ligand's_intrinsic_charge_e": -0.37}, {"ligand": "H", "count": 1, "distances_Å": {"Ta–H": 1.796}, "bond_order": 0.78, "relaxed_force_constant_N_per_m": 180, "ligand's_intrinsic_charge_e": -0.34}, {"ligand": "NMe2", "count": 2, "distances_Å": {"Ta–N": 1.98}, "bond_order": 0.99, "relaxed_force_constant_N_per_m": 340, "ligand's_intrinsic_charge_e": -0.28}], "angles_degrees": {"H–Ta–N": [105, 108], "N–Ta–N": [108, 119]}, "centre's_charge_e": {"intrinsic": 1.27, "Bader": 2.42}, "dipole_moment_D": 2.67, "highest_filled_level_eV": -6.44, "orbital_gap_eV": 6.09, "zero_point_energy_kJ_per_mol": 778.5, "entropy_at_298_K_J_per_mol_K": 573, "strongest_harmonic_infrared_bands_[cm⁻¹,km/mol]": [[989, 162], [1296, 123], [1352, 364], [1796, 230], [2989, 379]], "atoms_Å": "Ta 0.000 0.000 0.000; C 0.147 -3.939 0.396; C -0.304 -3.076 -0.783; C 0.563 -3.377 -2.006; C -1.769 -3.365 -1.107; N -0.163 -1.697 -0.432; H 1.189 -3.730 0.643; H 0.051 -5.001 0.158; H -0.461 -3.725 1.277; H 0.466 -4.424 -2.303; H 1.613 -3.176 -1.787; H 0.262 -2.746 -2.844; H -2.102 -2.736 -1.934; H -1.906 -4.413 -1.386; H -2.400 -3.153 -0.242; H -0.639 0.901 -1.416; C 2.304 1.754 0.587; N 1.927 0.422 0.167; C 3.079 -0.432 0.006; H 1.432 2.412 0.665; H 2.982 2.219 -0.138; H 2.806 1.748 1.564; H 2.768 -1.428 -0.304; H 3.764 -0.030 -0.752; H 3.643 -0.520 0.945; C -2.081 -0.521 2.245; N -1.191 0.370 1.538; C -1.158 1.682 2.145; H -2.085 -1.502 1.773; H -1.775 -0.639 3.293; H -3.107 -0.132 2.245; H -0.512 2.367 1.586; H -2.157 2.135 2.161; H -0.788 1.645 3.179"}}, {"species": "Ta(NtBu)(NMe2)", "name": "(tert-butylimido)(dimethylamido)tantalum", "formula": "C6H15N2Ta", "spin": "singlet", "⟨S²⟩_in_ωB97M-V": 0.056, "spins_tried": ["singlet", "triplet"], "electronic_energies_of_other_low_spins_over_this_one_kJ_per_mol": {"triplet": {"ωB97M-V": 50.4, "PBE0-D3(BJ)": 33.6, "r²SCAN-D4": 27.4, "ωB97M(2)": 52.1}}, "starts_relaxed": {"by the learned potential": 66, "by DFT, until clearly higher": 6}, "in_PBE0-D3(BJ)": {"bonds_to_the_centre": [{"ligand": "NtBu", "count": 1, "distances_Å": {"Ta–N": 1.739}, "bond_order": 2.29, "relaxed_force_constant_N_per_m": 799, "ligand's_intrinsic_charge_e": -0.3}, {"ligand": "NMe2", "count": 1, "distances_Å": {"Ta–N": 1.928}, "bond_order": 1.2, "relaxed_force_constant_N_per_m": 393, "ligand's_intrinsic_charge_e": -0.2}], "angles_degrees": {"N–Ta–N": [107]}, "centre's_charge_e": {"intrinsic": 0.49, "Bader": 1.29}, "centre's_intrinsic_spin_population": 0.0, "dipole_moment_D": 2.38, "highest_filled_level_eV": -4.64, "orbital_gap_eV": 3.19, "zero_point_energy_kJ_per_mol": 545.7, "entropy_at_298_K_J_per_mol_K": 471, "strongest_harmonic_infrared_bands_[cm⁻¹,km/mol]": [[968, 75], [1347, 242], [3004, 79], [3040, 133], [3129, 82]], "atoms_Å": "Ta 0.000 0.000 0.000; C 3.526 0.591 -1.584; C 2.206 0.228 -2.262; C 1.779 1.345 -3.213; C 2.361 -1.082 -3.034; N 1.198 0.059 -1.259; H 3.427 1.523 -1.026; H 4.318 0.714 -2.327; H 3.820 -0.194 -0.885; H 2.526 1.487 -3.997; H 1.662 2.285 -2.672; H 0.824 1.099 -3.680; H 1.417 -1.354 -3.508; H 2.651 -1.887 -2.357; H 3.125 -0.982 -3.808; C 0.683 2.976 0.649; N -0.024 1.738 0.834; C -1.003 1.772 1.904; H -0.009 3.792 0.409; H 1.396 2.873 -0.167; H 1.229 3.257 1.558; H -0.535 1.981 2.872; H -1.780 2.520 1.715; H -1.515 0.801 2.002"}}, {"species": "HNMe2", "name": "dimethylamine", "formula": "C2H7N", "smiles": "CNC", "spin": "singlet"}], "run_times": ["search over shapes, conformers and spins, with the learned potential OrbMol-v2, 3 runs (10 to 34 atoms): 16 to 246 s each on 4 vCPUs (AMD EPYC).", "PBE0-D3(BJ) relaxations and vibrations, in the DFT code, 2 runs (24 to 34 atoms): 536 to 1,830 s each on 16 vCPUs (AMD EPYC).", "single points in four functionals, with PBE0's charges and bond orders, in the DFT code, 4 runs (24 to 34 atoms): 156 to 484 s each on 16 vCPUs (AMD EPYC).", "PBE0-D3(BJ) relaxations and vibrations, in the DFT code (10 atoms): 17 s on 4 vCPUs (AMD EPYC).", "single points in four functionals, with PBE0's charges and bond orders, in the DFT code (10 atoms): 28 s on 4 vCPUs (AMD EPYC).", "PBE0 single points without and with spin–orbit coupling, in the DFT code, 2 runs (34 atoms): 15 to 38 s each on 16 vCPUs (AMD EPYC).", "CCSD(T) in a triple-zeta basis, and MP2 in a quadruple-zeta one, in the DFT code, 3 runs (24 to 34 atoms): 39 to 88 s each on one H200.", "PBE0 single points without and with spin–orbit coupling, in the DFT code (24 atoms): 138 s on 8 vCPUs (AMD EPYC).", "PBE0 single points without and with spin–orbit coupling, in the DFT code (10 atoms): 4 s on 4 vCPUs (AMD EPYC).", "CCSD(T) in a triple-zeta basis, and MP2 in a quadruple-zeta one, in the DFT code (10 atoms): 11 s on 8 vCPUs (AMD EPYC).", "search for the saddle point, with the learned potential OrbMol-v2 (34 atoms): 861 s on 4 vCPUs (AMD EPYC).", "PBE0-D3(BJ) saddle search and vibrations, in the DFT code (34 atoms): 257 s on 16 vCPUs (AMD EPYC)."]}